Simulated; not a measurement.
{"material": "perovskite CaZrO₃, as a (001) film at −2% biaxial strain", "wanted": "its permittivity, soft modes and gap, as a capacitor's dielectric", "series": ["perovskite CaMO₃, as a (001) film at −2% biaxial strain: M changes", "perovskite AZrO₃, as a (001) film at −2% biaxial strain: A changes", "perovskite CaZrO₃, as a (001) film under biaxial strain: the strain changes", "perovskite CaZrO₃, as a (hkl) film at −2% biaxial strain: the film's plane changes"], "method": "Plane-wave PAW DFT in VASP 6.6.1 (a patched build, r10 and r13), at 0 K and without spin, in a neutral periodic cell, Ca₄Zr₄O₁₂. It has a cutoff of 600 eV, mostly the GW potentials, a correction for Pulay stress, and 16 k-points, moved a quarter of a step off Γ. The learned potential PET-MAD searched for distortions from 34 shaken starts, in 2 orientations, and PBEsol relaxed its lowest minimum. Each functional relaxed the atoms and the lattice itself, and went on downhill wherever a vibration at Γ was unstable, alone or with a strain, whose stiffness was taken from the learned potential. So only distortions with this cell's period were tried. The film is a bulk cell with no surfaces, which can stretch and shear out of its plane. Its strain is counted from the stress-free cell's lattice in the same functional, made cubic at its own volume, and is positive in tension. Force constants are by central differences: along all 57 directions in PBEsol, and along the soft and polar ones (12 in r²SCAN+rVV10 and 12 in the LDA) in the others, with PBEsol's between the rest. Optical permittivities and Born charges are by perturbation theory, which VASP doesn't have for meta-GGAs. So each permittivity that is labelled r²SCAN+rVV10 has that functional's structure and forces, but PBEsol's optical part and Born charges on that structure. For fields of 1 MV/cm, the atoms are relaxed at fixed strain under the field's forces on their zero-field Born charges, with the symmetry that the field leaves. Gaps are on a finer mesh through Γ. A hybrid's is for the r²SCAN+rVV10 structure, as PBEsol's gap there plus the hybrid's change from it on a coarse mesh. The dielectric-dependent hybrid is PBE0 with its share of exact exchange set to 1 over PBEsol's mean optical permittivity there. In PBEsol and the LDA the force constants and the relaxations in a field have a real-space grid twice as fine as the structure's, since the force on Zr is sensitive to it.", "definitions": "Permittivities are relative and at fixed strain, for one domain with classical ions at 0 K, and have no part from moving walls, hopping defects or carriers. a, b and c are the conventional axes of the ideal perovskite structure, as this cell deforms them. Where it shears them, values along a, b and c are along the three perpendicular directions that lie nearest to them. A mean is a third of the trace. A numerical range is for every force constant being 0.1 eV/Å² stiffer or softer, and a permittivity is given as over a value where a direction that carries a dipole is too flat to resolve. The permittivity between two fields is the change in electric displacement over the change in field, each applied to the relaxed cell. An axis's soft mode is the lowest transverse vibration that gives at least a tenth of the ions' permittivity along it, or else the one that gives most. Where several give about a tenth, a slight change in the forces can change which that is. Even with no strain, a film's plane can split equal vibrations, and so their share. A negative frequency is an imaginary one. A polar distortion is one that allows a polarisation which the ions on their ideal sites wouldn't, and may be only a dopant's off-centring. Shifts are from the nearest ideal sites, less the anions' mean shift. Their polarisation has no part from the electrons, and includes that of the atoms that move around a dopant or vacancy, which isn't ferroelectricity. Space groups hold within 0.012 Å, and coordinations are Hoppe's effective ones. A cell's framework is the bonds of the cations on Zr's sites, up to 1.3 times each one's mean length. The cell counts as its phase while it keeps most of the ideal framework's bonds, gains few others, and keeps roughly its shape, so it may be tilted, distorted, or rebuilt around a dopant.", "known_errors": ["Against measurements, where the first method is judged by marks that were set beforehand. In these checks alone, a cell with any polar distortion counts as having a 1/ε of 0, since none of the measured crystals is ferroelectric.", "1/ε of zirconates, hafnates, scandates and like perovskites at room temperature, in r²SCAN+rVV10, PBEsol and the LDA: 22 values are off by a mean 10%, 13% and 11%, or with signs −2.5%, −8% and −2.3% (mark 20%). That passes.", "1/ε between undoped oxides or their axes, in r²SCAN+rVV10, PBEsol and the LDA: 20 changes are off by 23%, 24% and 26% of their mean size (mark 50%); the sign is right in 20, 20 and 20 of 20 (mark 80%). That passes. Scored again afterwards, with each polar cell's own permittivity: 20 changes are off by 24%, 26% and 26% of their mean size; the sign is right in 20, 19 and 20 of 20.", "Anatase's soft mode under strain, with no measurement on strained rutile, in r²SCAN+rVV10, PBEsol and the LDA: 3 changes are off by 113%, 121% and 62% of their mean size (mark 50%); the sign is right in 3, 3 and 3 of 3 (mark 100%). That misses.", "The permittivity in a field has no check against measurements for such oxides.", "Undoped oxides' soft modes at room temperature, in r²SCAN+rVV10, PBEsol and the LDA: 11 values are off by a mean 17%, 27% and 15%, or with signs −14%, −27% and −9% (mark 15%). That misses.", "Lattice constants from rutile to RuO₂, IrO₂ and SnO₂, in r²SCAN+rVV10, PBEsol and the LDA: 6 changes are off by 10%, 17% and 16% of their mean size (mark 20%); the sign is right in 6, 6 and 6 of 6 (mark 100%). That passes.", "Undoped oxides' lattice constants at room temperature, in r²SCAN+rVV10, PBEsol and the LDA: 12 values are off by a mean 0.2%, 0.3% and 1.2%, or with signs −0.2%, −0.3% and −1.2% (mark 0.5%). That passes.", "Undoped oxides' optical permittivity, which for the first method is PBEsol's on its structure, in r²SCAN+rVV10, PBEsol and the LDA: 7 values are off by a mean 15%, 16% and 15%, or with signs 15%, 16% and 15% (mark 10%). That misses.", "Undoped oxides' gaps, mostly optical ones, in HSE06, the dielectric-dependent hybrid, r²SCAN+rVV10, PBEsol and the LDA: 18 values are off by a mean 8%, 6%, 29%, 42% and 40%, or with signs −2.6%, 3.0%, −29%, −42% and −40% (mark 10%); 11 changes are off by 38%, 20%, 38%, 48% and 43% of their mean size (mark 50%); the sign is right in 10, 11, 10, 9 and 10 of 11 (mark 80%). That passes.", "A ferroelectric cell's permittivity is that of one frozen domain. So a dopant or strain that makes it more polar can lower it here, and yet raise it at room temperature, by bringing the Curie point nearer. No such permittivity has a check against measurements.", "A finer k-mesh moved a soft mode's force constant by up to 0.1 eV/Å² in rutile, anatase and SrTiO₃, which is about 3% of a permittivity of 100, and 30% of one of 1,000. Equivalent axes can differ by as much. Four cases were repeated whole on finer meshes, which moved their gaps by under 1%.", "In the first 63 repeats in Quantum ESPRESSO, with other potentials, PBEsol's 1/ε differed by a median 3%. Soft crystals differed more: KTaO₃'s permittivity was about 330 here and 2,500 there, and BaO's 109 and 75.", "The learned potential slightly favours polar forms. Of the first 135 cells that were searched again from another seed, two ended lower, by 1 and 4 meV per formula unit. "], "static_permittivity_normal_to_the_film": {"r²SCAN+rVV10": 35.3, "PBEsol": 38.9, "LDA": 34.5}, "static_permittivity_along_a_b_c": {"r²SCAN+rVV10": [22.8, 40.8, 35.3], "PBEsol": [24.1, 46.3, 38.9], "LDA": [22.2, 44.8, 34.5]}, "mean_static_permittivity": {"r²SCAN+rVV10": 33.0, "PBEsol": 36.5, "LDA": 33.8}, "optical_permittivity_along_a_b_c": {"PBEsol on the r²SCAN+rVV10 structure": [4.72, 4.62, 4.74], "PBEsol": [4.72, 4.62, 4.74], "LDA": [4.73, 4.62, 4.75]}, "normal to the film": {"static_permittivity's_numerical_range": {"r²SCAN+rVV10": [34.5, 36.2], "PBEsol": [37.8, 40.0], "LDA": [33.6, 35.4]}, "permittivity_between_fields_of_±1_MV_per_cm": {"r²SCAN+rVV10": 35.2, "PBEsol": 39.1, "LDA": 34.3}, "polarisation_gained_in_each_field_uC_per_cm2": {"r²SCAN+rVV10": [3.03, 3.03], "PBEsol": [3.37, 3.37], "LDA": [2.95, 2.95]}, "energy_stored_in_each_field_J_per_cm3": {"r²SCAN+rVV10": [1.5, 1.5], "PBEsol": [1.68, 1.68], "LDA": [1.48, 1.48]}}, "soft_mode_along_a_b_c_per_cm": {"r²SCAN+rVV10": [217, 90, 123], "PBEsol": [195, 83, 116], "LDA": [216, 81, 119]}, "its_share_of_the_ions'_permittivity": {"r²SCAN+rVV10": [0.16, 0.4, 0.25], "PBEsol": [0.12, 0.47, 0.28], "LDA": [0.15, 0.46, 0.26]}, "the_cell's_lowest_and_highest_optical_vibration_per_cm": {"PBEsol": [83, 782]}, "gap_eV": {"r²SCAN+rVV10": 4.57, "PBEsol": 4.0, "LDA": 4.02, "HSE06": 5.68, "dielectric-dependent hybrid": 6.08}, "dielectric-dependent_hybrid's_share_of_exact_exchange": 0.213, "space_group": {"r²SCAN+rVV10": "P2_1/m", "PBEsol": "P2_1/m", "LDA": "P2_1/m"}, "a_b_c_A": {"r²SCAN+rVV10": [3.919, 3.919, 4.059], "PBEsol": [3.911, 3.911, 4.051], "LDA": [3.875, 3.875, 4.016]}, "angles_deg": {"r²SCAN+rVV10": [90.0, 92.0, 90.0], "PBEsol": [90.0, 92.0, 90.0], "LDA": [90.0, 92.1, 90.0]}, "volume_per_formula_unit_A3": {"r²SCAN+rVV10": 62.32, "PBEsol": 61.93, "LDA": 60.28}, "mean_polar_shift_of_Zr_along_a_b_c_A": {"r²SCAN+rVV10": [0.0, 0.0, 0.0], "PBEsol": [0.0, 0.0, 0.0], "LDA": [0.0, 0.0, 0.0]}, "mean_angle_at_the_anions_that_join_octahedra_deg": {"r²SCAN+rVV10": 144.0, "PBEsol": 143.9, "LDA": 143.1}, "as_a_film": {"normal_along_a_b_c": [0.02, 0.0, 1.0], "mean_stress_in_the_plane_GPa": {"r²SCAN+rVV10": -6.8, "PBEsol": -6.5, "LDA": -6.8}, "energy_over_the_stress-free_cell_meV_per_formula_unit": {"r²SCAN+rVV10": 53.2, "PBEsol": 50.5, "LDA": 51.6}}, "what_explains_them_in_r²SCAN+rVV10": {"by_element": {"Ca": {"mean_bond_A": 2.411, "shortest_bond_A": 2.284, "coordination": 6.3, "largest_shift_A": 0.32, "mean_PBEsol_born_charge_along_a_b_c_e": [2.43, 2.33, 2.46]}, "Zr": {"mean_bond_A": 2.084, "shortest_bond_A": 2.063, "coordination": 6.0, "largest_shift_A": 0.0, "mean_PBEsol_born_charge_along_a_b_c_e": [5.92, 5.75, 5.76]}, "O": {"largest_shift_A": 0.68, "mean_PBEsol_born_charge_along_a_b_c_e": [-2.78, -2.69, -2.74]}}, "framework's_bonds": {"ideal": 24, "lost": 0, "new": 0}, "valence_edge": {"over_the_mean_potential_at_the_oxygen_cores_eV": 121.47, "elements'_shares": {"O": 0.96}}, "conduction_edge": {"over_the_mean_potential_at_the_oxygen_cores_eV": 126.04, "elements'_shares": {"Zr": 0.86, "O": 0.08, "Ca": 0.06}}}, "changes": {"from": "perovskite CaZrO₃, as a (001) film at 0% biaxial strain", "1000 over the static permittivity normal to the film": {"r²SCAN+rVV10": -5.9, "PBEsol": -6.1, "LDA": -6.4, "methods_agree_on_the_sign": "yes"}, "1000 over the mean static permittivity": {"r²SCAN+rVV10": 2.7, "PBEsol": 2.6, "LDA": 2.1, "methods_agree_on_the_sign": "yes"}, "the permittivity between fields of ±1 MV/cm normal to the film": {"r²SCAN+rVV10": 5.9, "PBEsol": 7.5, "LDA": 6.1, "methods_agree_on_the_sign": "yes"}, "the gap, in eV": {"r²SCAN+rVV10": -0.01, "PBEsol": -0.02, "LDA": -0.02, "HSE06": 0.0, "dielectric-dependent hybrid": -0.01, "methods_agree_on_the_sign": "too close to tell"}}, "r²SCAN+rVV10_structure": {"cell_A": [[3.779, 0.0, 4.057], [-4.06, 0.0, 4.057], [0.0, -7.839, 0.0]], "fractional_positions": {"Ca": "0.9906 0.9461 0.5000; 0.0094 0.0539 0.0000; 0.5175 0.4455 0.5000; 0.4825 0.5545 0.0000", "Zr": "0.0000 0.5000 0.7500; 0.0000 0.5000 0.2500; 0.5000 0.0000 0.7500; 0.5000 0.0000 0.2500", "O": "0.1141 0.5401 0.5000; 0.8859 0.4599 0.0000; 0.3046 0.3014 0.8126; 0.3861 0.0494 0.5000; 0.3046 0.3014 0.1874; 0.6139 0.9506 0.0000; 0.1968 0.8007 0.8056; 0.1968 0.8007 0.1944; 0.8032 0.1993 0.6944; 0.6954 0.6986 0.6874; 0.8032 0.1993 0.3056; 0.6954 0.6986 0.3126"}}, "run_times": ["a search with the learned potential PET-MAD, 2 runs (20 atoms): 64 to 91 s each on 16 vCPUs (AMD EPYC).", "PBEsol relaxation in VASP, 4 runs (20 atoms): 86 to 208 s each on 16 vCPUs (AMD EPYC, Intel Xeon).", "PBEsol forces on displaced atoms in VASP, 8 runs (20 atoms): 560 to 1,185 s each on 16 vCPUs (AMD EPYC, Intel Xeon).", "r²SCAN+rVV10 relaxation in VASP, 2 runs (20 atoms): 412 to 686 s each on 16 vCPUs (AMD EPYC).", "PBEsol permittivity and Born charges by perturbation theory in VASP, 3 runs (20 atoms): 483 to 764 s each on 16 vCPUs (AMD EPYC).", "r²SCAN+rVV10 forces on displaced atoms in VASP, 6 runs (20 atoms): 473 to 871 s each on 16 vCPUs (AMD EPYC).", "r²SCAN+rVV10 relaxation under constant forces in VASP (20 atoms): 583 s on 16 vCPUs (Intel Xeon).", "r²SCAN+rVV10 levels on a fine mesh in VASP (20 atoms): 309 s on 16 vCPUs (AMD EPYC).", "PBEsol relaxation under constant forces in VASP (20 atoms): 264 s on 16 vCPUs (AMD EPYC).", "PBEsol levels on a fine mesh in VASP, 3 runs (20 atoms): 123 to 177 s each on 16 vCPUs (AMD EPYC, Intel Xeon).", "LDA relaxation in VASP, 2 runs (20 atoms): 135 to 154 s each on 16 vCPUs (AMD EPYC).", "LDA forces on displaced atoms in VASP, 4 runs (20 atoms): 164 to 893 s each on 16 vCPUs (AMD EPYC, Intel Xeon).", "LDA permittivity and Born charges by perturbation theory in VASP (20 atoms): 587 s on 16 vCPUs (AMD EPYC).", "LDA relaxation under constant forces in VASP (20 atoms): 221 s on 16 vCPUs (AMD EPYC).", "LDA levels on a fine mesh in VASP (20 atoms): 183 s on 16 vCPUs (AMD EPYC).", "HSE06 single point in VASP, 2 runs (20 atoms): 458 to 498 s each on 32 vCPUs (AMD EPYC).", "dielectric-dependent hybrid single point in VASP (20 atoms): 318 s on 32 vCPUs (Intel Xeon)."]}